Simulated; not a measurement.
{"formula": "Tl3Ho2BiTe6", "space_group": "C2/m", "property": "relaxed structure and formation energy", "method": {"name": "r²SCAN+rVV10", "program": "Our DFT code, and our DFT code for spin–orbit coupling"}, "notes": ["A learned potential took the relaxation's first steps, and DFT finished it. No distortion of lower symmetry was looked for, except any that an order of spins or orbitals brings, so the crystal may be unstable against one.", "The values with spin–orbit coupling rest on a further run, with no atom moved. All the others leave it out. In our tests on four compounds of Pb, formation energies lay 0.12 eV per atom below measured enthalpies on average without the coupling, and 0.03 below with it.", "The hull is built from a list of measured and predicted phases of these elements, in the same method. Most of those were relaxed by a learned potential and then loosely by DFT, which in a few left the potential's cell as it was.", "A label such as Tl1 counts that element's sites, in the structure's order.", "Our list of phases has no other structure of this formula, so none was compared.", "Ho is calculated as trivalent, with its 4f electrons held in the core, so their moment and levels are left out. Its PAW file is pslibrary's, regenerated with an added f projector that was set by agreement with VASP.", "Without spin–orbit coupling, the gap in r²SCAN+rVV10 of a compound of Pb, Bi or Po can be far wider than the real one, as it is in PbTe and Bi₂Te₃.", "With spin–orbit coupling a gap in r²SCAN+rVV10 is usually too narrow, so it needn't be nearer the real one than the gap without."], "caution": "Some of these results are doubtful; see the notes after them.", "structure": {"cell": {"a": 7.681, "b": 13.312, "c": 8.415, "beta": 107.71}, "sites": [["Tl", "2a", 0, 0, 0], ["Tl", "4g", 0, 0.3344, 0], ["Ho", "4h", 0, 0.167, 0.5], ["Bi", "2d", 0, 0.5, 0.5], ["Te", "4i", 0.2323, 0, 0.717], ["Te", "8j", 0.2421, 0.3302, 0.7167]], "relaxed_in": "r²SCAN+rVV10", "before_relaxation": {"source": "a calculated one from the Alexandria database", "space_group": "C2/m", "cell": {"a": 7.774, "b": 13.477, "c": 8.527, "beta": 107.69}, "sites": [["Tl", "2a", 0, 0, 0], ["Tl", "4g", 0, 0.3341, 0], ["Ho", "4h", 0, 0.167, 0.5], ["Bi", "2d", 0, 0.5, 0.5], ["Te", "4i", 0.2316, 0, 0.7146], ["Te", "8j", 0.2414, 0.3301, 0.7143]]}}, "values": {"formation_energy_eV_per_atom": -0.924, "energy_above_hull_meV_per_atom": 6, "band_gap_eV": 0.58, "gap_is_direct": false, "least_direct_gap_eV": 1.1, "density_g_per_cm3": 7.77, "volume_Å3_per_atom": 34.15, "magnetic_order_without_4f_moments": "none", "formation_energy_with_spin_orbit_eV_per_atom": -0.868, "band_gap_with_spin_orbit_eV": 0.0, "dimensions_of_bonding": 3, "is_polar": false, "nearest_neighbours_Å": {"Ho–Te": 3.07, "Bi–Te": 3.13, "Tl–Te": 3.38}, "neighbours": {"Tl1": "6 Te (2 at 3.38 and 4 at 3.44 Å) [TlTe₆ octahedron, angles 80 to 100°]", "Tl2": "6 Te (2 at 3.40, 2 at 3.43 and 2 at 3.44 Å) [TlTe₆ octahedron, angles 80 to 100°]", "Ho": "6 Te (4 at 3.07 and 2 at 3.08 Å) [HoTe₆ octahedron]", "Bi": "6 Te (4 at 3.13 and 2 at 3.14 Å) [BiTe₆ octahedron]", "Te1": "2 Ho at 3.08 Å, 1 Bi at 3.14 Å and 3 Tl (1 at 3.38 and 2 at 3.43 Å)", "Te2": "2 Ho at 3.07 Å, 1 Bi at 3.13 Å and 3 Tl (1 at 3.40 and 2 at 3.44 Å)"}, "lowest_mixture_of_other_formulas": [{"formula": "TlHoTe2", "space_group": "R-3m", "share_of_atoms": 0.667, "formation_energy_eV_per_atom": -1.223, "structure_is_from": "the Materials Project"}, {"formula": "TlBiTe2", "space_group": "R-3m", "share_of_atoms": 0.333, "formation_energy_eV_per_atom": -0.345, "structure_is_from": "the Materials Project"}], "energy_above_that_mixture_meV_per_atom": 6}, "notes_on_the_results": {"notes": ["With a gap as narrow as this crystal's, r²SCAN+rVV10 can put the wrong valley lowest, as it does in Ge.", "Through its 6 Te, each Tl shares edges with 6 Tl, 4 Ho and 2 Bi, and corners with 4 Ho and 2 Bi. Through its 6 Te, Ho shares edges with 6 Tl, 3 Ho and 3 Bi, and corners with 6 Tl. Through its 6 Te, Bi shares edges with 6 Tl and 6 Ho, and corners with 6 Tl.", "The formation energy is relative to hcp Tl, hcp Ho (with weak ferromagnetic 5d moments in r²SCAN+rVV10; another order or stacking of that metal may lie slightly lower), rhombohedral Bi and trigonal Te.", "Formation energies here have false steps from one lanthanide to the next. The energy above the hull mostly cancels these steps. These calculations overstate the lanthanides' contraction. In our r²SCAN tests against measured cells, insulators' volumes were typically 2% too large with Pr or Nd and 1 to 2% too small with Dy to Tm, against 0.5% too large with Y, La or Lu.", "No moments survive from a start with parallel spins.", "The band gap is indirect, from the zone-boundary point k = (0, 0, 0.5) to the zone-boundary point k = (0, 1, 0). The least direct gap lies at the zone-boundary point k = (0, 0, 0.5). Here k is in the reciprocal axes of the conventional cell.", "With spin–orbit coupling it has no gap, as the valence and conduction bands overlap by at least 0.02 eV.", "The earlier builds can't add it with PAW files that hold 4f electrons in the core. The two runs' gaps are none with the coupling and 0.58 eV without it, where one under 0.05 eV counts as none."], "on_the_method": {"known_error": "On compounds with a large volume per atom in our tests, it missed measured formation enthalpies by 0.06 eV per atom and volumes by 1.7% on average. Its competing phases and elements may have used any of our builds. Put on one zero, their energies agreed within 0.13 meV per atom in nine of ten, but about one magnetic run in fifty ended in another state."}}, "run_times": {"relaxation_and_ground_state": ["The learned potential PET-OMat, first guess at the structure, which DFT may not use (12 atoms): 7 s on 4 vCPUs (AMD EPYC).", "Our DFT code, r²SCAN+rVV10 single point (12 atoms, 3×3×3 k-mesh, spin-polarised): 37 s on 4 vCPUs (Intel Xeon).", "Our DFT code, r²SCAN+rVV10 relaxation, 2 runs (12 atoms): 10 s (3×3×3 k-mesh, 6 steps) and 18 s (100 k-points, 3 steps) on 16 vCPUs (Intel Xeon).", "Our DFT code, r²SCAN+rVV10 single point with band energies, 2 runs (12 atoms, 4×4×4 k-mesh): 9 s (bands at 20 k-points) and 16 s (bands at 119 k-points) on 16 vCPUs (Intel Xeon).", "Our DFT code, r²SCAN+rVV10 single point with band energies (12 atoms, 30 k-points, bands at 11 k-points): 21 s on 4 vCPUs (Intel Xeon).", "Our DFT code, r²SCAN+rVV10+SOC single point with band energies (12 atoms, 30 k-points, bands at 11 k-points, with a search for the band edges over many further k-points): 1.9 min on 4 vCPUs (Intel Xeon).", "Together these used 26 vCPU-minutes."]}}